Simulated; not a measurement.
{"material": "amorphous Sn₇₃Ga₁₈Ge₉ oxide", "family": "amorphous oxide semiconductors", "design": {"base": "Sn", "second": "Ga", "second_percent": 18, "third": "Ge", "third_percent": 9, "fourth": null, "fourth_percent": 0}, "nominal_atomic_percent": {"Ga": 6.19, "Ge": 3.09, "O": 65.64, "Sn": 25.09}, "method": "The learned potential PET-MAD-S 1.6 cooled 6 melts of about 98 atoms (starting temperature 3300 to 3700 K) at 73 to 240 K/ps, with its pressure corrected to DFT's, to 45% of their starting temperature, and then to 300 K in a few ps. r²SCAN+rVV10 then relaxed each glass's atoms and volume at 0 K. Springs kept the hot anions from pairing. So fast a quench leaves more disorder than a real glass has, and the composition may really crystallise or unmix. VASP then calculated the cells in r²SCAN+rVV10 at one k-point, without spin. A cell counts as relaxed if no force is over 0.15 eV/Å. A learned potential proposes how the ions follow a strain or a field, and directions in which it slides are pinned. That can leave one cell's modulus a fifth too high. The moduli are Voigt's averages, an upper bound. Neighbours are counted within 1.32 times the cation's usual distance to its three nearest anions, and their means are over the cations. The mean bond length averages each kind of bond's median. The formation energy is from the elements' crystals and molecules, whose runs had their own cutoff and k-meshes, with no correction. The electrons' responses are plain r²SCAN's. ε∞ is from our DFT code, by perturbation theory on a 3×3×3 mesh, with the cells as VASP had relaxed them. The ions' part of κ is VASP's, with Born charges from a finite field at one k-point. The spectrum is VASP's, of independent electrons on a 3×3×3 mesh, with the empty bands raised by HSE06's shift. Tauc's line is fitted where α is 30,000 to 200,000 per cm, and no gap is given where it ends well below the cells' lowest transitions. The index is at 633 nm, from our DFT code's ε∞, with that spectrum's dispersion.", "check_against_measurements": {"summary": "Against measurements on dense films and bulk glasses of oxides and oxynitrides, this method's mean error, and its root-mean-square error in a change, were: density 1% low and 5% (45 cases); Young's modulus 18% low and 21% (29 cases); index 1% high and 3% (34 cases); dielectric constant κ 3% low and 37% (76 cases); Tauc gap 13% low and 23% (31 cases, and 1 with no value). Over amorphous materials of all sorts, they were 1% high and 2% for 50 bond lengths, and 1% high and 13% for 53 coordination numbers. No formation energy or thermal conductivity was compared. Those cases had ε∞ from VASP's finite field at one k-point, so the index and κ with our DFT code's ε∞ haven't been compared with measurements.", "properties": {"density": {"bar": "met", "least_change_taken_as_resolved": "12%"}, "Young's modulus": {"bar": "missed, with an error in a change of 21% (23% among films), against a bar of 11% and 64% for predicting no change", "least_change_taken_as_resolved": "26%"}, "refractive index": {"bar": "missed, with an error in a change of 4.1% among films, against a bar of 3.5% and 19% for predicting no change", "least_change_taken_as_resolved": "7%"}, "dielectric constant κ": {"bar": "missed, with an error in a change of 37% (45% among films), against a bar of 15% and 90% for predicting no change", "least_change_taken_as_resolved": "57%"}, "mean bond length": {"bar": "missed, with an error in a change of 2.7% among films, against a bar of 2% and 22% for predicting no change", "least_change_taken_as_resolved": "4%"}, "mean coordination number": {"bar": "missed, with an error in a change of 13% (15% among films), against a bar of 10% and 69% for predicting no change", "least_change_taken_as_resolved": "17%"}}}, "density_g_per_cm3": {"mean": 6.231, "standard_error": 0.074, "cells": 6}, "youngs_modulus_gpa": {"mean": 114.158, "standard_error": 4.464, "cells": 5}, "refractive_index": {"mean": 2.098, "standard_error": 0.021, "cells": 4}, "static_dielectric_constant": {"mean": 14.803, "standard_error": 0.966, "cells": 4}, "mean_coordination": {"mean": 5.591, "standard_error": 0.047, "cells": 6}, "mean_bond_length_angstrom": {"mean": 2.025, "standard_error": 0.002, "cells": 6}, "formation_energy_ev_per_atom": {"mean": -1.756, "standard_error": 0.006, "cells": 6}, "reuss_lower_bound_on_youngs_modulus_gpa": 92.558, "neighbours": {"Ga": {"O": {"number": 4.75, "median_distance_angstrom": 1.902}}, "Ge": {"O": {"number": 4.611, "median_distance_angstrom": 1.81}}, "O": {"Ga": {"number": 0.441, "median_distance_angstrom": 1.902}, "Ge": {"number": 0.214, "median_distance_angstrom": 1.81}, "Sn": {"number": 2.271, "median_distance_angstrom": 2.069}}, "Sn": {"O": {"number": 5.913, "median_distance_angstrom": 2.069}}}, "notes_on_the_results": {"remarks": ["1 of the 6 melts showed Bragg peaks at first, and ended amorphous only when cooled again, faster.", "Cell 2 gave no elastic constants. They came out unstable, which this method's noise can cause.", "HSE06's highest filled and lowest empty levels at Γ, which may be a defect's, lie 2.40, 2.27, 2.44, 2.25 eV apart in the cells. It puts the six levels on each side of the gap 1.14 eV further apart, on average, than r²SCAN does.", "No Tauc gap is given, since the fitted line ends below the cells' lowest transitions.", "The cells' own indices are 2.051, 2.131, 2.074, 2.135, and those cells' mean density is 6.244 g/cm³."]}, "run_times": ["r²SCAN response to a field in our DFT code, 4 runs (99 atoms): 27 to 32 s each on one H100."]}